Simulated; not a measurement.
{"formula": "Sc4Mo3", "space_group": "Cmme", "property": "orbital make-up of the electronic states", "method": {"name": "r²SCAN, with Löwdin's projections of the states", "program": "our DFT code", "known_error": "In our tests on 61 crystals, our DFT code and VASP agreed within 0.05 eV on a centre and 1 point on a share nine times in ten, but another choice of orbitals often changes a share by 10 to 60% of itself, and typically moves a centre by 0.1 eV, or by 0.3 for an early metal's d and 0.7 for a metal's p."}, "notes": ["Our DFT code projects the states on free atoms' orbitals, made orthogonal by Löwdin's method, and our own script averages over energy, so counts and shares are approximate.", "A shell's centre is the mean energy of the middle 80% of its filled states, over all its element's atoms, and its marks are the means around their 10% and 90% points. Its count includes its share of the bonds, so a formally empty shell has one too.", "Energies are from the Fermi level, and states are counted down to −17 eV. A shell may have gaps between its marks, so its centre is a mean and needn't be a level. Weight in a distant band can pull a mark far out, and the centre too.", "Densities of states are of both spins, and are converged to about 5%, except beside narrow peaks and in dips. Those at the Fermi level are averaged over about 0.1 eV, so beside a steep edge they take in its tail.", "The rest of the states lies in shells that aren't named, such as most elements' outer s, or in no orbital, as between the atoms. Most metals' empty p shells aren't projected on, so their neighbours' counts and shares take in part of that weight.", "The d shell of Sc is wide enough to take in part of the neighbours' states, so its weight in the filled states and at the Fermi level can be too high.", "The remaining notes are on the crystal's structure and ground state.", "r²SCAN can give a metal moments that are too large, or that the real one lacks, and can choose the wrong order."], "structure": {"cell": {"a": 4.594, "b": 26.715, "c": 4.614}, "sites": [["Sc", "8m", 0, 0.0913, 0.2487], ["Sc", "8m", 0, 0.1878, 0.7419], ["Mo", "4g", 0, 0.25, 0.2215], ["Mo", "8m", 0, 0.0258, 0.7496]], "relaxed_in": "r²SCAN", "starting_structure": "a calculated one from the Alexandria database"}, "values": {"filled_shells": {"Sc 3d": {"electrons_per_atom": 1.8, "centre_eV": -1.3, "lower_mark_eV": -2.8, "upper_mark_eV": -0.2}, "Mo 4d": {"electrons_per_atom": 5.4, "centre_eV": -1.85, "lower_mark_eV": -3.3, "upper_mark_eV": -0.5}}, "states_at_the_fermi_level_per_eV_per_atom": 0.81, "mean_states_per_eV_per_atom_in_ranges_from_the_fermi_level": {"−1.5 to 0 eV": 1.15, "−0.3 to 0 eV": 1.05, "0 to 0.3 eV": 0.73, "0 to 1.5 eV": 1.08}, "shares_at_the_fermi_level_percent": {"Sc 3d": 48, "Mo 4d": 35, "the rest": 17}, "states_at_the_fermi_level_per_eV_per_atom_of_its_element": {"Sc 3d": 0.68, "Mo 4d": 0.66}}, "ground_state": {"method": "r²SCAN", "program": "our DFT code", "energy_above_hull_meV_per_atom": 99, "magnetic_order": "antiferromagnetic"}, "notes_on_the_results": {"notes": ["Within 1.5 eV of the Fermi level the density of states, per eV and atom and averaged over about 0.1 eV, is highest (1.86) at +0.80 eV. It stays above half of that from +0.58 to +1.23 eV. Within 1.5 eV of the Fermi level it is lowest (0.64) at +0.45 eV.", "The remaining notes are on the crystal's structure and ground state.", "The crystal's relaxation began in space group I4/mmm with 7 atoms in the primitive cell, and didn't keep that symmetry.", "Against the structure on which the magnetic orders were first compared, the lowest one's relaxation shifts atoms by up to 0.13 Å."]}, "run_times": {"this_property": ["Our DFT code, r²SCAN single point with density of states (28 atoms, 256 k-points, 1,575-point k-mesh for the density of states, spin-polarised): 8.0 min on 16 vCPUs (AMD EPYC)."]}}